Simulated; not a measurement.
{"formula": "V4AgGaC2", "space_group": "P-6m2", "property": "optical response and colour of a metal", "method": {"name": "r²SCAN", "program": "dft", "known_error": "In our tests on 21 metals, its reflectance near 633 nm missed the measured one by 4 percentage points in the median, but by 19 to 28 in copper, TiN and AuAl₂, and in an earlier test by 38 in VN."}, "notes": ["The spectrum is that of independent particles, without local fields or spin–orbit coupling. The free electrons' damping isn't calculated, but taken as 0.1 eV. The transitions between bands are smeared by 0.1 eV, and their lifetimes, which would smooth peaks and dips, are left out.", "A reflectance is a flat surface's at normal incidence, and the colour is that of its mirror reflection in daylight. They and ε are means over polarisations. The film is free-standing and has that mean ε, and the sunlight is AM1.5G. The sphere is far smaller than the wavelength, and a value for a range is a mean over photon energy.", "The lowest plasmon is taken as the first energy at which ε₁ rises through zero with an ε₂ under 2, or under 5 if that zero is sharp. The strongest peak of energy loss can lie far higher. Over 8 eV ε₁ often grazes zero, so the plasmon can be many eV wide, and another zero could have counted. Its energy hasn't been tested against measurement."], "structure": {"cell": {"a": 2.915, "c": 13.192}, "sites": [["V", "2g", 0, 0, 0.3405], ["V", "2h", "1/3", "2/3", 0.1761], ["Ag", "1a", 0, 0, 0], ["Ga", "1d", "1/3", "2/3", 0.5], ["C", "2i", "2/3", "1/3", 0.2565]], "relaxed_in": "r²SCAN", "starting_structure": "a calculated one from the Open Quantum Materials Database"}, "values": {"unscreened_plasma_energy_of_free_electrons_eV": 3.24, "least_unscreened_plasma_energy_over_polarisations_eV": 2.21, "polarisation_of_plasmon_and_onset": "across c", "lowest_plasmon_eV": 13.23, "interband_onset_eV": null, "reflectance_percent": {"450 nm": 50, "550 nm": 51, "633 nm": 56, "650 nm": 55}, "permittivity_at_633_nm": {"ε1": 0.8, "ε2": 24}, "interband_ε2": {"0.5 eV": 58, "0.75 eV": 47, "1 eV": 39, "1.25 eV": 35, "1.5 eV": 25, "2 eV": 22, "3 eV": 15, "5 eV": 11}, "colour_CIELAB": {"L*": 77, "a*": 1, "b*": 2, "C*": 2}, "sunlight_absorbed_by_an_opaque_piece_percent": 43, "daylight_through_a_10_nm_film_percent": 22, "width_of_hyperbolic_range_eV": 0.0, "absorption_of_a_small_sphere_in_water_um2_per_um3": {"400 to 700 nm": 14, "700 to 1350 nm": 4.9}, "mean_interband_ε2_from_800_to_2500_nm": 40}, "ground_state": {"method": "r²SCAN", "program": "dft", "energy_above_hull_meV_per_atom": 76, "magnetic_order": "none"}, "notes_on_the_results": {"notes": ["The free electrons' plasma energy is 3.24 eV (3.6 across c and 2.2 along c). The plasmon is given for light polarised across c, where the crystal conducts best. That polarisation's ε₁ first rises through zero at 0.53 eV, but with an ε₂ of 55 that is too damped to count as a plasmon. The lowest zero that is sharp, or has little loss, is the plasmon at 13.23 eV.", "Up to 8 eV, the mean ε₂ of the transitions between bands has a local peak of 15 at 4.3 eV. For light polarised across c, the ε₂ of the transitions between bands is already over 1 at 0.3 eV, the lowest energy that is looked at, so no onset is given. A clear window, in which it stays under 1 just above the plasmon, is looked for only where the plasmon lies under 5 eV.", "At 633 nm, by axis, ε is 1.8 + 23i across c and −1.2 + 25i along c. Depending on the polarisation, it reflects 54% across c and 58% along c, a contrast of 4 points.", "Between 0.5 and 5 eV, a small sphere of it in water absorbs with its most prominent peak at 3.64 eV, where its cross-section for each volume is 36 μm² per μm³ and ε is 0.99 + 6.3i for the polarisation that absorbs most. By 5 eV that cross-section has risen further, to 46. The sphere's plasmon needs ε₁ near −3.5 and a small ε₂.", "From 4.29 eV to 5.08 eV, ε₁ is negative for one polarisation and positive for another, and that is the widest of several such stretches. But to count as hyperbolic it has to be larger in size than ε₂ in both, and no such range is 0.05 eV wide. Within that stretch it comes nearest at 4.44 eV, where ε is −2.5 + 13i across c and 4.9 + 11i along c."]}, "run_times": {"this_property": ["r²SCAN single point with independent-particle optics (8 atoms, 900 k-points, 100 bands, k·p interpolation between the k-points): 52 s on 4 vCPUs (AMD EPYC)."]}}